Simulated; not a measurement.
{"formula": "MnTe2", "space_group": "Pa-3", "property": "a calculation that gave no result", "of": {"calculation": "magnetocrystalline anisotropy", "settings": {"functional": "r2SCAN", "self-consistent": false}}, "method": {"name": "magnetocrystalline anisotropy, for the crystal as relaxed in r²SCAN+rVV10", "program": "dft"}, "notes": ["The remaining notes are on the crystal's structure and ground state.", "r²SCAN+rVV10 can give a metal moments that are too large, or that the real one lacks, and can choose the wrong order.", "r²SCAN's large moments on Mn made several metals' volumes over 5% too large in our tests."], "caution": "The crystal's structure or ground state is in some doubt; see the notes after the results.", "structure": {"cell": {"a": 6.898}, "sites": [["Mn", "4a", 0, 0, 0], ["Te", "8c", 0.3837, 0.3837, 0.3837]], "relaxed_in": "r²SCAN+rVV10", "starting_structure": "a measured one from the Crystallography Open Database"}, "ground_state": {"method": "r²SCAN+rVV10", "program": "dft", "energy_above_hull_meV_per_atom": 0, "magnetic_order": "antiferromagnetic"}, "notes_on_the_results": {"notes": ["The anisotropy is not settled, since the spins' response to spin–orbit coupling comes out unstable. An unstable response may be the method's fault, or the calculated collinear order may be no minimum.", "The remaining notes are on the crystal's structure and ground state.", "In its magnetic order, a distortion strains the crystal by up to 0.3%, which is averaged out in the structure that is given.", "The ground state's bands, in r²SCAN+rVV10, touch or overlap only slightly, and that functional can close a real gap."]}, "run_times": {"this_calculation": ["r²SCAN single point with force-theorem magnetic anisotropy, stopped by an error, 3 runs (12 atoms, 128 k-points, spin-polarised): 66 s to 2.0 min each on 16 vCPUs (AMD EPYC), summing to 4.5 min."]}}